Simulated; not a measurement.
{"formula": "C12H24Br2CaN6O7", "space_group": "C2", "property": "infrared spectrum", "method": {"name": "r²SCAN+rVV10, from the harmonic vibrations at Γ and the Born charges, with the response to a field in r²SCAN", "program": "dft", "known_error": "In our tests of r²SCAN on 200 measured infrared and Raman lines of 41 crystals, half of the frequencies were within 1.6% and nine in ten within 7%, soft ones worst, but no intensity was compared with a measurement."}, "notes": ["By symmetry, the optical modes are 76A + 77B, seen in both Raman and infrared spectra.", "Only a few kinds of bond are examined in naming a mode's motion, so it may also stretch others.", "The lines are at their harmonic, transverse frequencies. Stability away from Γ wasn't calculated. Intensities are areas, averaged over directions and for a mole of the formula as it's written. A relative one has the largest as 100. Brackets give the direction of the field that is absorbed. Only the main shares of the kinetic energy are given.", "Harmonic stretches of bonds to H lie several per cent above the real ones.", "The remaining notes are on the crystal's structure and ground state.", "The gap in r²SCAN+rVV10 is typically 20 to 30% too narrow, by our tests."], "caution": "Some of these results are doubtful; see the notes after them.", "values": {"infrared_active_lines": 153, "strongest_line_cm-1": 2648, "its_intensity_km_per_mol": 3415, "total_intensity_km_per_mol": 25668, "highest_polar_longitudinal_frequency_cm-1": 3683, "lines": [{"frequency_cm-1": 26, "symmetry": "B (⊥ b)", "relative_intensity": 0, "raman_active": true, "kinetic_energy": "O 41%, C 23%, Br 16%"}, {"frequency_cm-1": 49, "symmetry": "B (⊥ b)", "relative_intensity": 0, "raman_active": true, "kinetic_energy": "Br 68%, O 19%"}, {"frequency_cm-1": 50, "symmetry": "A (∥ b)", "relative_intensity": 0, "raman_active": true, "kinetic_energy": "Br 34%, O 23%, C 19%"}, {"frequency_cm-1": 58, "symmetry": "B (⊥ b)", "relative_intensity": 0, "raman_active": true, "kinetic_energy": "O 47%, Br 30%"}, {"frequency_cm-1": 59, "symmetry": "A (∥ b)", "relative_intensity": 0, "raman_active": true, "kinetic_energy": "Br 71%"}, {"frequency_cm-1": 62, "symmetry": "B (⊥ b)", "relative_intensity": 0, "raman_active": true, "kinetic_energy": "C 34%, N 28%, Br 22%"}, {"frequency_cm-1": 62, "symmetry": "A (∥ b)", "relative_intensity": 0, "raman_active": true, "kinetic_energy": "Br 51%, N 19%, C 18%"}, {"frequency_cm-1": 66, "symmetry": "B (⊥ b)", "relative_intensity": 0, "raman_active": true, "kinetic_energy": "C 31%, N 30%, O 20%"}, {"frequency_cm-1": 69, "symmetry": "A (∥ b)", "relative_intensity": 0, "raman_active": true, "kinetic_energy": "Br 29%, C 28%, N 19%"}, {"frequency_cm-1": 74, "symmetry": "A (∥ b)", "relative_intensity": 0, "raman_active": true, "kinetic_energy": "C 34%, N 30%, O 17%", "motion": "turns C₆H₉O₂N₃ groups"}, {"frequency_cm-1": 77, "symmetry": "B (⊥ b)", "relative_intensity": 0, "raman_active": true, "kinetic_energy": "C 45%, N 20%"}, {"frequency_cm-1": 93, "symmetry": "A (∥ b)", "relative_intensity": 0, "raman_active": true, "kinetic_energy": "C 42%, N 23%, H 17%", "motion": "bends C₆H₉O₂N₃ groups"}, {"frequency_cm-1": 97, "symmetry": "B (⊥ b)", "relative_intensity": 0, "raman_active": true, "kinetic_energy": "O 26%, C 25%, N 20%"}, {"frequency_cm-1": 101, "symmetry": "A (∥ b)", "relative_intensity": 0, "raman_active": true, "kinetic_energy": "O 52%, Br 19%, C 18%"}, {"frequency_cm-1": 106, "symmetry": "B (⊥ b)", "relative_intensity": 2, "raman_active": true, "kinetic_energy": "O 46%, Br 19%, Ca 16%"}, {"frequency_cm-1": 113, "symmetry": "A (∥ b)", "relative_intensity": 0, "raman_active": true, "kinetic_energy": "Br 28%, C 28%, O 21%"}, {"frequency_cm-1": 120, "symmetry": "B (⊥ b)", "relative_intensity": 1, "raman_active": true, "kinetic_energy": "O 43%, Br 21%"}, {"frequency_cm-1": 127, "symmetry": "A (∥ b)", "relative_intensity": 2, "raman_active": true, "kinetic_energy": "O 33%, Ca 26%, C 21%"}, {"frequency_cm-1": 133, "symmetry": "A (∥ b)", "relative_intensity": 0, "raman_active": true, "kinetic_energy": "O 43%, C 20%, N 20%"}, {"frequency_cm-1": 136, "symmetry": "B (⊥ b)", "relative_intensity": 0, "raman_active": true, "kinetic_energy": "O 41%, C 28%"}, {"frequency_cm-1": 140, "symmetry": "B (⊥ b)", "relative_intensity": 0, "raman_active": true, "kinetic_energy": "O 51%, C 18%", "motion": "bends C₆H₉O₂N₃ groups"}, {"frequency_cm-1": 141, "symmetry": "A (∥ b)", "relative_intensity": 0, "raman_active": true, "kinetic_energy": "N 30%, O 29%, C 27%"}, {"frequency_cm-1": 144, "symmetry": "B (⊥ b)", "relative_intensity": 0, "raman_active": true, "kinetic_energy": "O 52%, N 21%"}, {"frequency_cm-1": 169, "symmetry": "B (⊥ b)", "relative_intensity": 0, "raman_active": true, "kinetic_energy": "O 60%", "motion": "shifts H₂O groups"}, {"frequency_cm-1": 169, "symmetry": "A (∥ b)", "relative_intensity": 0, "raman_active": true, "kinetic_energy": "O 35%, C 33%, N 16%"}, {"frequency_cm-1": 173, "symmetry": "B (⊥ b)", "relative_intensity": 1, "raman_active": true, "kinetic_energy": "O 50%, C 17%"}, {"frequency_cm-1": 177, "symmetry": "A (∥ b)", "relative_intensity": 0, "raman_active": true, "kinetic_energy": "O 71%", "motion": "shifts H₂O groups"}, {"frequency_cm-1": 192, "symmetry": "B (⊥ b)", "relative_intensity": 0, "raman_active": true, "kinetic_energy": "O 58%"}, {"frequency_cm-1": 196, "symmetry": "A (∥ b)", "relative_intensity": 0, "raman_active": true, "kinetic_energy": "O 62%", "motion": "shifts H₂O groups"}, {"frequency_cm-1": 199, "symmetry": "B (⊥ b)", "relative_intensity": 1, "raman_active": true, "kinetic_energy": "O 56%, N 15%"}, {"frequency_cm-1": 203, "symmetry": "B (⊥ b)", "relative_intensity": 0, "raman_active": true, "kinetic_energy": "N 28%, O 25%, C 20%"}, {"frequency_cm-1": 204, "symmetry": "A (∥ b)", "relative_intensity": 4, "raman_active": true, "kinetic_energy": "O 32%, N 29%, C 19%"}, {"frequency_cm-1": 232, "symmetry": "A (∥ b)", "relative_intensity": 1, "raman_active": true, "kinetic_energy": "O 38%, Ca 21%, N 20%", "motion": "bends C₆H₉O₂N₃ groups"}, {"frequency_cm-1": 281, "symmetry": "A (∥ b)", "relative_intensity": 0, "raman_active": true, "kinetic_energy": "O 85%", "motion": "shifts H₂O groups"}, {"frequency_cm-1": 285, "symmetry": "B (⊥ b)", "relative_intensity": 2, "raman_active": true, "kinetic_energy": "Ca 33%, O 27%, N 20%"}, {"frequency_cm-1": 285, "symmetry": "A (∥ b)", "relative_intensity": 2, "raman_active": true, "kinetic_energy": "O 58%, Ca 21%"}, {"frequency_cm-1": 302, "symmetry": "A (∥ b)", "relative_intensity": 0, "raman_active": true, "kinetic_energy": "C 44%, N 30%, H 24%", "motion": "bends C₆H₉O₂N₃ groups"}, {"frequency_cm-1": 305, "symmetry": "B (⊥ b)", "relative_intensity": 2, "raman_active": true, "kinetic_energy": "C 45%, N 31%, H 22%", "motion": "bends C₆H₉O₂N₃ groups"}, {"frequency_cm-1": 341, "symmetry": "B (⊥ b)", "relative_intensity": 7, "raman_active": true, "kinetic_energy": "O 34%, Ca 26%"}, {"frequency_cm-1": 341, "symmetry": "A (∥ b)", "relative_intensity": 0, "raman_active": true, "kinetic_energy": "C 28%, O 27%, H 23%", "motion": "bends C₆H₉O₂N₃ groups"}, {"frequency_cm-1": 347, "symmetry": "B (⊥ b)", "relative_intensity": 2, "raman_active": true, "kinetic_energy": "O 32%, Ca 27%, C 17%"}, {"frequency_cm-1": 374, "symmetry": "B (⊥ b)", "relative_intensity": 6, "raman_active": true, "kinetic_energy": "H 58%, O 18%"}, {"frequency_cm-1": 381, "symmetry": "A (∥ b)", "relative_intensity": 4, "raman_active": true, "kinetic_energy": "H 29%, C 24%, N 23%", "motion": "bends C₆H₉O₂N₃ groups"}, {"frequency_cm-1": 383, "symmetry": "B (⊥ b)", "relative_intensity": 2, "raman_active": true, "kinetic_energy": "H 60%, O 18%"}, {"frequency_cm-1": 419, "symmetry": "B (⊥ b)", "relative_intensity": 2, "raman_active": true, "kinetic_energy": "C 42%, H 28%, O 18%", "motion": "bends C₆H₉O₂N₃ groups"}, {"frequency_cm-1": 421, "symmetry": "A (∥ b)", "relative_intensity": 0, "raman_active": true, "kinetic_energy": "C 44%, H 26%, O 17%", "motion": "bends C₆H₉O₂N₃ groups"}, {"frequency_cm-1": 435, "symmetry": "A (∥ b)", "relative_intensity": 3, "raman_active": true, "kinetic_energy": "H 92%", "motion": "turns H₂O groups"}, {"frequency_cm-1": 435, "symmetry": "B (⊥ b)", "relative_intensity": 2, "raman_active": true, "kinetic_energy": "H 92%", "motion": "turns H₂O groups"}, {"frequency_cm-1": 447, "symmetry": "B (⊥ b)", "relative_intensity": 3, "raman_active": true, "kinetic_energy": "H 83%", "motion": "bends C₆H₉O₂N₃ groups"}, {"frequency_cm-1": 458, "symmetry": "A (∥ b)", "relative_intensity": 0, "raman_active": true, "kinetic_energy": "H 81%", "motion": "bends C₆H₉O₂N₃ groups"}, {"frequency_cm-1": 494, "symmetry": "B (⊥ b)", "relative_intensity": 3, "raman_active": true, "kinetic_energy": "H 91%", "motion": "turns H₂O groups"}, {"frequency_cm-1": 495, "symmetry": "A (∥ b)", "relative_intensity": 0, "raman_active": true, "kinetic_energy": "H 96%", "motion": "turns H₂O groups"}, {"frequency_cm-1": 545, "symmetry": "B (⊥ b)", "relative_intensity": 1, "raman_active": true, "kinetic_energy": "O 33%, N 27%, C 24%", "motion": "bends C₆H₉O₂N₃ groups"}, {"frequency_cm-1": 549, "symmetry": "A (∥ b)", "relative_intensity": 1, "raman_active": true, "kinetic_energy": "O 33%, N 26%, C 24%", "motion": "bends C₆H₉O₂N₃ groups"}, {"frequency_cm-1": 594, "symmetry": "A (∥ b)", "relative_intensity": 0, "raman_active": true, "kinetic_energy": "H 96%", "motion": "turns H₂O groups"}, {"frequency_cm-1": 594, "symmetry": "B (⊥ b)", "relative_intensity": 5, "raman_active": true, "kinetic_energy": "H 96%", "motion": "turns H₂O groups"}, {"frequency_cm-1": 623, "symmetry": "B (⊥ b)", "relative_intensity": 3, "raman_active": true, "kinetic_energy": "N 40%, C 31%, H 29%", "motion": "bends C₆H₉O₂N₃ groups"}, {"frequency_cm-1": 624, "symmetry": "A (∥ b)", "relative_intensity": 5, "raman_active": true, "kinetic_energy": "H 44%, N 31%, C 23%", "motion": "bends C₆H₉O₂N₃ groups"}, {"frequency_cm-1": 637, "symmetry": "B (⊥ b)", "relative_intensity": 12, "raman_active": true, "kinetic_energy": "H 92%", "motion": "turns H₂O groups"}, {"frequency_cm-1": 641, "symmetry": "A (∥ b)", "relative_intensity": 3, "raman_active": true, "kinetic_energy": "H 75%", "motion": "turns H₂O groups"}, {"frequency_cm-1": 666, "symmetry": "B (⊥ b)", "relative_intensity": 0, "raman_active": true, "kinetic_energy": "C 56%, N 21%, H 18%", "motion": "bends C₆H₉O₂N₃ groups"}, {"frequency_cm-1": 668, "symmetry": "A (∥ b)", "relative_intensity": 0, "raman_active": true, "kinetic_energy": "C 59%, N 21%, H 15%", "motion": "bends C₆H₉O₂N₃ groups"}, {"frequency_cm-1": 679, "symmetry": "B (⊥ b)", "relative_intensity": 0, "raman_active": true, "kinetic_energy": "C 46%, O 35%", "motion": "bends C₆H₉O₂N₃ groups"}, {"frequency_cm-1": 680, "symmetry": "A (∥ b)", "relative_intensity": 2, "raman_active": true, "kinetic_energy": "C 46%, O 35%", "motion": "bends C₆H₉O₂N₃ groups"}, {"frequency_cm-1": 722, "symmetry": "A (∥ b)", "relative_intensity": 0, "raman_active": true, "kinetic_energy": "C 65%, H 18%", "motion": "bends C₆H₉O₂N₃ groups"}, {"frequency_cm-1": 722, "symmetry": "B (⊥ b)", "relative_intensity": 1, "raman_active": true, "kinetic_energy": "C 57%, H 36%", "motion": "bends C₆H₉O₂N₃ groups"}, {"frequency_cm-1": 737, "symmetry": "B (⊥ b)", "relative_intensity": 2, "raman_active": true, "kinetic_energy": "H 58%, C 26%", "motion": "bends C₆H₉O₂N₃ groups"}, {"frequency_cm-1": 739, "symmetry": "A (∥ b)", "relative_intensity": 0, "raman_active": true, "kinetic_energy": "H 84%", "motion": "bends C₆H₉O₂N₃ groups"}, {"frequency_cm-1": 799, "symmetry": "A (∥ b)", "relative_intensity": 0, "raman_active": true, "kinetic_energy": "H 75%, C 23%", "motion": "bends C₆H₉O₂N₃ groups"}, {"frequency_cm-1": 800, "symmetry": "B (⊥ b)", "relative_intensity": 0, "raman_active": true, "kinetic_energy": "H 75%, C 24%", "motion": "bends C₆H₉O₂N₃ groups"}, {"frequency_cm-1": 819, "symmetry": "B (⊥ b)", "relative_intensity": 0, "raman_active": true, "kinetic_energy": "C 62%, O 21%", "motion": "bends C₆H₉O₂N₃ groups"}, {"frequency_cm-1": 819, "symmetry": "A (∥ b)", "relative_intensity": 0, "raman_active": true, "kinetic_energy": "C 65%, O 21%", "motion": "bends C₆H₉O₂N₃ groups"}, {"frequency_cm-1": 842, "symmetry": "A (∥ b)", "relative_intensity": 0, "raman_active": true, "kinetic_energy": "H 72%, C 24%", "motion": "bends C₆H₉O₂N₃ groups"}, {"frequency_cm-1": 846, "symmetry": "B (⊥ b)", "relative_intensity": 1, "raman_active": true, "kinetic_energy": "H 73%, C 22%", "motion": "bends C₆H₉O₂N₃ groups"}, {"frequency_cm-1": 865, "symmetry": "A (∥ b)", "relative_intensity": 0, "raman_active": true, "kinetic_energy": "C 43%, H 34%, N 17%", "motion": "bends C₆H₉O₂N₃ groups"}, {"frequency_cm-1": 866, "symmetry": "B (⊥ b)", "relative_intensity": 0, "raman_active": true, "kinetic_energy": "C 45%, H 34%, N 17%", "motion": "bends C₆H₉O₂N₃ groups"}, {"frequency_cm-1": 926, "symmetry": "A (∥ b)", "relative_intensity": 0, "raman_active": true, "kinetic_energy": "C 42%, H 32%, O 24%", "motion": "bends C₆H₉O₂N₃ groups"}, {"frequency_cm-1": 927, "symmetry": "B (⊥ b)", "relative_intensity": 1, "raman_active": true, "kinetic_energy": "C 43%, H 29%, O 26%"}, {"frequency_cm-1": 947, "symmetry": "B (⊥ b)", "relative_intensity": 3, "raman_active": true, "kinetic_energy": "H 49%, C 39%", "motion": "bends C₆H₉O₂N₃ groups"}, {"frequency_cm-1": 951, "symmetry": "A (∥ b)", "relative_intensity": 0, "raman_active": true, "kinetic_energy": "N 43%, C 34%, H 22%", "motion": "bends C₆H₉O₂N₃ groups"}, {"frequency_cm-1": 953, "symmetry": "A (∥ b)", "relative_intensity": 0, "raman_active": true, "kinetic_energy": "H 41%, C 40%, N 17%", "motion": "bends C₆H₉O₂N₃ groups"}, {"frequency_cm-1": 953, "symmetry": "B (⊥ b)", "relative_intensity": 0, "raman_active": true, "kinetic_energy": "N 47%, C 34%, H 18%", "motion": "bends C₆H₉O₂N₃ groups"}, {"frequency_cm-1": 1009, "symmetry": "B (⊥ b)", "relative_intensity": 3, "raman_active": true, "kinetic_energy": "N 45%, C 31%, H 24%"}, {"frequency_cm-1": 1010, "symmetry": "A (∥ b)", "relative_intensity": 0, "raman_active": true, "kinetic_energy": "N 44%, C 30%, H 26%"}, {"frequency_cm-1": 1089, "symmetry": "A (∥ b)", "relative_intensity": 0, "raman_active": true, "kinetic_energy": "H 70%, C 20%", "motion": "bends C₆H₉O₂N₃ groups"}, {"frequency_cm-1": 1092, "symmetry": "B (⊥ b)", "relative_intensity": 1, "raman_active": true, "kinetic_energy": "H 72%, C 21%", "motion": "bends C₆H₉O₂N₃ groups"}, {"frequency_cm-1": 1094, "symmetry": "A (∥ b)", "relative_intensity": 0, "raman_active": true, "kinetic_energy": "C 50%, H 36%"}, {"frequency_cm-1": 1095, "symmetry": "B (⊥ b)", "relative_intensity": 2, "raman_active": true, "kinetic_energy": "C 52%, H 30%"}, {"frequency_cm-1": 1106, "symmetry": "B (⊥ b)", "relative_intensity": 2, "raman_active": true, "kinetic_energy": "H 57%, C 32%", "motion": "bends C₆H₉O₂N₃ groups"}, {"frequency_cm-1": 1107, "symmetry": "A (∥ b)", "relative_intensity": 0, "raman_active": true, "kinetic_energy": "H 52%, C 37%", "motion": "bends C₆H₉O₂N₃ groups"}, {"frequency_cm-1": 1131, "symmetry": "B (⊥ b)", "relative_intensity": 2, "raman_active": true, "kinetic_energy": "H 64%, C 23%", "motion": "bends C₆H₉O₂N₃ groups"}, {"frequency_cm-1": 1133, "symmetry": "A (∥ b)", "relative_intensity": 1, "raman_active": true, "kinetic_energy": "H 65%, C 22%", "motion": "bends C₆H₉O₂N₃ groups"}, {"frequency_cm-1": 1157, "symmetry": "B (⊥ b)", "relative_intensity": 0, "raman_active": true, "kinetic_energy": "H 56%, C 23%, N 21%", "motion": "bends C₆H₉O₂N₃ groups"}, {"frequency_cm-1": 1159, "symmetry": "A (∥ b)", "relative_intensity": 0, "raman_active": true, "kinetic_energy": "H 55%, C 24%, N 21%", "motion": "bends C₆H₉O₂N₃ groups"}, {"frequency_cm-1": 1220, "symmetry": "B (⊥ b)", "relative_intensity": 0, "raman_active": true, "kinetic_energy": "H 62%, C 31%", "motion": "bends C₆H₉O₂N₃ groups"}, {"frequency_cm-1": 1223, "symmetry": "A (∥ b)", "relative_intensity": 1, "raman_active": true, "kinetic_energy": "H 61%, C 32%", "motion": "bends C₆H₉O₂N₃ groups"}, {"frequency_cm-1": 1254, "symmetry": "A (∥ b)", "relative_intensity": 0, "raman_active": true, "kinetic_energy": "H 60%, C 27%", "motion": "bends C₆H₉O₂N₃ groups"}, {"frequency_cm-1": 1256, "symmetry": "B (⊥ b)", "relative_intensity": 0, "raman_active": true, "kinetic_energy": "H 58%, C 29%", "motion": "bends C₆H₉O₂N₃ groups"}, {"frequency_cm-1": 1277, "symmetry": "A (∥ b)", "relative_intensity": 0, "raman_active": true, "kinetic_energy": "H 65%, C 27%", "motion": "bends C₆H₉O₂N₃ groups"}, {"frequency_cm-1": 1277, "symmetry": "B (⊥ b)", "relative_intensity": 0, "raman_active": true, "kinetic_energy": "H 54%, C 34%", "motion": "bends C₆H₉O₂N₃ groups"}, {"frequency_cm-1": 1305, "symmetry": "A (∥ b)", "relative_intensity": 1, "raman_active": true, "kinetic_energy": "H 41%, C 40%, N 18%"}, {"frequency_cm-1": 1312, "symmetry": "B (⊥ b)", "relative_intensity": 0, "raman_active": true, "kinetic_energy": "H 51%, C 30%, N 17%", "motion": "bends C₆H₉O₂N₃ groups"}, {"frequency_cm-1": 1334, "symmetry": "B (⊥ b)", "relative_intensity": 0, "raman_active": true, "kinetic_energy": "C 53%, H 27%, N 20%"}, {"frequency_cm-1": 1335, "symmetry": "A (∥ b)", "relative_intensity": 0, "raman_active": true, "kinetic_energy": "C 51%, H 25%, N 24%", "motion": "stretches C–N antisymmetrically"}, {"frequency_cm-1": 1357, "symmetry": "B (⊥ b)", "relative_intensity": 4, "raman_active": true, "kinetic_energy": "H 53%, C 34%", "motion": "bends C₆H₉O₂N₃ groups"}, {"frequency_cm-1": 1361, "symmetry": "A (∥ b)", "relative_intensity": 0, "raman_active": true, "kinetic_energy": "H 60%, C 27%", "motion": "bends C₆H₉O₂N₃ groups"}, {"frequency_cm-1": 1372, "symmetry": "B (⊥ b)", "relative_intensity": 7, "raman_active": true, "kinetic_energy": "H 57%, C 32%", "motion": "bends C₆H₉O₂N₃ groups"}, {"frequency_cm-1": 1372, "symmetry": "A (∥ b)", "relative_intensity": 0, "raman_active": true, "kinetic_energy": "H 60%, C 34%", "motion": "bends C₆H₉O₂N₃ groups"}, {"frequency_cm-1": 1427, "symmetry": "B (⊥ b)", "relative_intensity": 13, "raman_active": true, "kinetic_energy": "C 54%, O 30%", "motion": "stretches C–O symmetrically"}, {"frequency_cm-1": 1433, "symmetry": "A (∥ b)", "relative_intensity": 5, "raman_active": true, "kinetic_energy": "C 49%, O 29%, H 21%", "motion": "stretches C–O symmetrically"}, {"frequency_cm-1": 1442, "symmetry": "A (∥ b)", "relative_intensity": 2, "raman_active": true, "kinetic_energy": "H 77%, C 17%", "motion": "bends C₆H₉O₂N₃ groups"}, {"frequency_cm-1": 1451, "symmetry": "B (⊥ b)", "relative_intensity": 2, "raman_active": true, "kinetic_energy": "H 87%", "motion": "bends C₆H₉O₂N₃ groups"}, {"frequency_cm-1": 1460, "symmetry": "B (⊥ b)", "relative_intensity": 0, "raman_active": true, "kinetic_energy": "N 37%, H 32%, C 31%", "motion": "stretches C–N"}, {"frequency_cm-1": 1461, "symmetry": "A (∥ b)", "relative_intensity": 2, "raman_active": true, "kinetic_energy": "N 38%, C 32%, H 30%", "motion": "stretches C–N antisymmetrically"}, {"frequency_cm-1": 1514, "symmetry": "A (∥ b)", "relative_intensity": 0, "raman_active": true, "kinetic_energy": "C 54%, H 26%, N 20%", "motion": "stretches C–N"}, {"frequency_cm-1": 1516, "symmetry": "B (⊥ b)", "relative_intensity": 3, "raman_active": true, "kinetic_energy": "C 54%, H 26%, N 20%", "motion": "stretches C–N"}, {"frequency_cm-1": 1544, "symmetry": "B (⊥ b)", "relative_intensity": 18, "raman_active": true, "kinetic_energy": "H 82%", "motion": "bends C₆H₉O₂N₃ groups"}, {"frequency_cm-1": 1551, "symmetry": "A (∥ b)", "relative_intensity": 11, "raman_active": true, "kinetic_energy": "H 82%", "motion": "bends C₆H₉O₂N₃ groups"}, {"frequency_cm-1": 1587, "symmetry": "A (∥ b)", "relative_intensity": 0, "raman_active": true, "kinetic_energy": "C 77%, H 18%", "motion": "stretches C–C antisymmetrically"}, {"frequency_cm-1": 1589, "symmetry": "B (⊥ b)", "relative_intensity": 2, "raman_active": true, "kinetic_energy": "C 80%", "motion": "stretches C–C antisymmetrically"}, {"frequency_cm-1": 1607, "symmetry": "A (∥ b)", "relative_intensity": 2, "raman_active": true, "kinetic_energy": "H 87%", "motion": "bends H₂O groups"}, {"frequency_cm-1": 1612, "symmetry": "B (⊥ b)", "relative_intensity": 14, "raman_active": true, "kinetic_energy": "C 45%, H 36%, O 18%", "motion": "stretches C–O antisymmetrically"}, {"frequency_cm-1": 1624, "symmetry": "A (∥ b)", "relative_intensity": 39, "raman_active": true, "kinetic_energy": "C 54%, H 24%, O 21%", "motion": "stretches C–O antisymmetrically"}, {"frequency_cm-1": 1632, "symmetry": "B (⊥ b)", "relative_intensity": 3, "raman_active": true, "kinetic_energy": "H 94%", "motion": "bends C₆H₉O₂N₃ groups"}, {"frequency_cm-1": 1636, "symmetry": "A (∥ b)", "relative_intensity": 0, "raman_active": true, "kinetic_energy": "H 94%", "motion": "bends H₂O groups"}, {"frequency_cm-1": 1641, "symmetry": "B (⊥ b)", "relative_intensity": 0, "raman_active": true, "kinetic_energy": "H 70%, C 19%"}, {"frequency_cm-1": 1656, "symmetry": "A (∥ b)", "relative_intensity": 13, "raman_active": true, "kinetic_energy": "H 80%", "motion": "bends C₆H₉O₂N₃ groups"}, {"frequency_cm-1": 1669, "symmetry": "B (⊥ b)", "relative_intensity": 5, "raman_active": true, "kinetic_energy": "H 88%", "motion": "bends C₆H₉O₂N₃ groups"}, {"frequency_cm-1": 1678, "symmetry": "A (∥ b)", "relative_intensity": 1, "raman_active": true, "kinetic_energy": "H 92%", "motion": "bends C₆H₉O₂N₃ groups"}, {"frequency_cm-1": 2645, "symmetry": "B (⊥ b)", "relative_intensity": 59, "raman_active": true, "kinetic_energy": "H 92%", "motion": "stretches N–H"}, {"frequency_cm-1": 2648, "symmetry": "A (∥ b)", "relative_intensity": 100, "raman_active": true, "kinetic_energy": "H 92%", "motion": "stretches N–H"}, {"frequency_cm-1": 3041, "symmetry": "A (∥ b)", "relative_intensity": 0, "raman_active": true, "kinetic_energy": "H 95%", "motion": "stretches C–H symmetrically"}, {"frequency_cm-1": 3042, "symmetry": "B (⊥ b)", "relative_intensity": 0, "raman_active": true, "kinetic_energy": "H 94%", "motion": "stretches C–H symmetrically"}, {"frequency_cm-1": 3064, "symmetry": "A (∥ b)", "relative_intensity": 0, "raman_active": true, "kinetic_energy": "H 92%", "motion": "stretches C–H"}, {"frequency_cm-1": 3064, "symmetry": "B (⊥ b)", "relative_intensity": 0, "raman_active": true, "kinetic_energy": "H 92%", "motion": "stretches C–H"}, {"frequency_cm-1": 3100, "symmetry": "A (∥ b)", "relative_intensity": 0, "raman_active": true, "kinetic_energy": "H 91%", "motion": "stretches C–H antisymmetrically"}, {"frequency_cm-1": 3102, "symmetry": "B (⊥ b)", "relative_intensity": 0, "raman_active": true, "kinetic_energy": "H 91%", "motion": "stretches C–H antisymmetrically"}, {"frequency_cm-1": 3232, "symmetry": "A (∥ b)", "relative_intensity": 0, "raman_active": true, "kinetic_energy": "H 91%", "motion": "stretches C–H"}, {"frequency_cm-1": 3233, "symmetry": "B (⊥ b)", "relative_intensity": 0, "raman_active": true, "kinetic_energy": "H 91%", "motion": "stretches C–H"}, {"frequency_cm-1": 3260, "symmetry": "A (∥ b)", "relative_intensity": 2, "raman_active": true, "kinetic_energy": "H 94%", "motion": "stretches N–H"}, {"frequency_cm-1": 3263, "symmetry": "B (⊥ b)", "relative_intensity": 48, "raman_active": true, "kinetic_energy": "H 94%", "motion": "stretches N–H"}, {"frequency_cm-1": 3269, "symmetry": "B (⊥ b)", "relative_intensity": 0, "raman_active": true, "kinetic_energy": "H 91%", "motion": "stretches C–H"}, {"frequency_cm-1": 3269, "symmetry": "A (∥ b)", "relative_intensity": 0, "raman_active": true, "kinetic_energy": "H 91%", "motion": "stretches C–H"}, {"frequency_cm-1": 3401, "symmetry": "A (∥ b)", "relative_intensity": 0, "raman_active": true, "kinetic_energy": "H 93%", "motion": "stretches N–H"}, {"frequency_cm-1": 3403, "symmetry": "B (⊥ b)", "relative_intensity": 27, "raman_active": true, "kinetic_energy": "H 93%", "motion": "stretches N–H"}, {"frequency_cm-1": 3450, "symmetry": "B (⊥ b)", "relative_intensity": 27, "raman_active": true, "kinetic_energy": "H 94%", "motion": "stretches O–H"}, {"frequency_cm-1": 3453, "symmetry": "A (∥ b)", "relative_intensity": 61, "raman_active": true, "kinetic_energy": "H 94%", "motion": "stretches O–H"}, {"frequency_cm-1": 3509, "symmetry": "A (∥ b)", "relative_intensity": 0, "raman_active": true, "kinetic_energy": "H 92%", "motion": "stretches N–H"}, {"frequency_cm-1": 3511, "symmetry": "B (⊥ b)", "relative_intensity": 53, "raman_active": true, "kinetic_energy": "H 92%", "motion": "stretches N–H"}, {"frequency_cm-1": 3546, "symmetry": "B (⊥ b)", "relative_intensity": 26, "raman_active": true, "kinetic_energy": "H 94%", "motion": "stretches O–H"}, {"frequency_cm-1": 3548, "symmetry": "A (∥ b)", "relative_intensity": 46, "raman_active": true, "kinetic_energy": "H 94%", "motion": "stretches O–H"}, {"frequency_cm-1": 3599, "symmetry": "A (∥ b)", "relative_intensity": 9, "raman_active": true, "kinetic_energy": "H 96%", "motion": "stretches O–H symmetrically"}, {"frequency_cm-1": 3680, "symmetry": "B (⊥ b)", "relative_intensity": 19, "raman_active": true, "kinetic_energy": "H 92%", "motion": "stretches O–H antisymmetrically"}]}, "structure": {"cell": {"a": 20.806, "b": 5.025, "c": 10.994, "beta": 116.54}, "sites": [["Ca", "2a", 0, 0.0146, 0], ["C", "4c", 0.0744, 0.5194, 0.9181], ["C", "4c", 0.099, 0.39, 0.8201], ["C", "4c", 0.1791, 0.325, 0.8983], ["C", "4c", 0.2107, 0.2025, 0.8143], ["C", "4c", 0.2244, 0.9172, 0.6811], ["C", "4c", 0.2305, 0.7824, 0.2018], ["O", "2b", 0, 0.9662, 0.5], ["O", "4c", 0.0603, 0.7636, 0.9036], ["O", "4c", 0.0727, 0.3703, 0.008], ["O", "4c", 0.0903, 0.9436, 0.226], ["N", "4c", 0.0858, 0.5706, 0.7049], ["N", "4c", 0.1832, 0.9729, 0.7408], ["N", "4c", 0.2229, 0.5986, 0.2864], ["H", "4c", 0.0331, 0.0832, 0.4856], ["H", "4c", 0.0341, 0.6406, 0.6613], ["H", "4c", 0.0685, 0.2072, 0.7794], ["H", "4c", 0.0791, 0.7987, 0.2724], ["H", "4c", 0.0991, 0.0962, 0.2868], ["H", "4c", 0.0934, 0.4761, 0.6292], ["H", "4c", 0.1207, 0.7386, 0.7316], ["H", "4c", 0.1839, 0.1915, 0.9805], ["H", "4c", 0.1832, 0.5956, 0.316], ["H", "4c", 0.1934, 0.9454, 0.1607], ["H", "4c", 0.2083, 0.5067, 0.9456], ["H", "4c", 0.2173, 0.7507, 0.6142], ["Br", "4c", 0.0981, 0.4331, 0.4187]], "relaxed_in": "r²SCAN+rVV10", "starting_structure": "a measured one from the Crystallography Open Database"}, "ground_state": {"method": "r²SCAN+rVV10", "program": "dft", "energy_above_hull_meV_per_atom": 126, "magnetic_order": "none"}, "notes_on_the_results": {"notes": ["The Born charges, as means over directions and each element's atoms, are 2.59 for Ca, 0.39 for C, −1.30 for O, −0.69 for N, 0.35 for H and −1.16 for Br. A line's dipole needn't follow from the mean Born charges, since their principal values run from −0.41 to 2.84 for C, from −2.57 to −0.68 for O, from −1.26 to −0.16 for N, from −0.11 to 1.74 for H and from −1.43 to −0.90 for Br.", "The polar mode at 26 cm⁻¹ is so soft that a small error in the forces would move it far.", "The lowest vibration at Γ, at 26 cm⁻¹, is too near zero to tell whether the crystal would distort."]}, "run_times": {"this_property": ["r²SCAN+rVV10 finite-difference Γ-point phonons with their ground state (52 atoms, 20 k-points): 18 min on 16 vCPUs (Intel Xeon).", "r²SCAN DFPT permittivity and Born charges with their ground state (52 atoms, 20 k-points, further k-points of its own for the field's response): 57 s on 16 vCPUs (Intel Xeon).", "Together these used 5.1 vCPU-hours."]}}